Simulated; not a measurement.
{"formula": "AuRhO2", "space_group": "P6_3/mmc", "property": "electronic permittivity and Born charges", "method": {"name": "HSE06 perturbation theory, with the ions held, on the structure from r²SCAN", "program": "dft", "known_error": "In our tests of HSE06 on 19 crystals without moments, the electronic permittivity was typically 2% from the measured one, and at worst 35% too low."}, "notes": ["The indices and the reflectance, at normal incidence, hold well below the gap and above the vibrations, and the polarisability is by Clausius and Mossotti's relation. A single permittivity is a mean over directions, and the single index and the reflectance follow from the mean electronic permittivity. The principal indices are listed lowest first, and the birefringence is their spread.", "Tensors have x along a and y in the plane of a and b, and a Born tensor is that of the atom at its site's listed position, with a row for each direction of the field.", "The structure's stability wasn't tested in HSE06.", "The values leave out spin–orbit coupling."], "caution": "Some of these results are doubtful; see the notes after them.", "values": {"electronic_permittivity": 8.88, "refractive_index": 2.98, "principal_refractive_indices": [2.716, 3.103, 3.103], "birefringence": 0.387, "reflectance_below_the_gap": 0.247, "electronic_polarisability_Å3_per_formula_unit": 8.78, "electronic_permittivity_tensor": [[9.63, 0, 0], [0, 9.63, 0], [0, 0, 7.38]], "born_charges_e": [{"site": "Au", "mean": 0.99, "tensor": [[0.34, 0, 0], [0, 0.34, 0], [0, 0, 2.28]]}, {"site": "Rh", "mean": 2.83, "tensor": [[3.66, 0, 0], [0, 3.66, 0], [0, 0, 1.17]]}, {"site": "O", "mean": -1.91, "tensor": [[-2.0, 0, 0], [0, -2.0, 0], [0, 0, -1.73]]}]}, "structure": {"cell": {"a": 3.096, "c": 12.243}, "sites": [["Au", "2c", "1/3", "2/3", 0.25], ["Rh", "2a", 0, 0, 0], ["O", "4f", "1/3", "2/3", 0.0815]], "relaxed_in": "r²SCAN", "starting_structure": "a calculated one from the Alexandria database"}, "ground_state": {"method": "r²SCAN", "program": "dft", "energy_above_hull_meV_per_atom": 58, "magnetic_order": "none"}, "notes_on_the_results": {"notes": ["Where the gap without exact exchange is narrow or closed, as it is here, HSE06's electronic permittivity can be far off.", "The remaining notes are on the crystal's structure and ground state.", "In our tests on compounds of Rh, Ir, Pd, Pt or Au with oxygen or a halogen, so narrow a gap in r²SCAN was typically 45 to 65% narrower than HSE06's, which may itself be too wide."]}, "run_times": {"this_property": ["HSE06 single point (8 atoms, 98 k-points): 8 s on 16 vCPUs (Intel Xeon).", "HSE06 DFPT permittivity and Born charges with their ground state (8 atoms, 98 k-points, further k-points of its own for the field's response): 51 s on 16 vCPUs (Intel Xeon).", "Together these used 16 vCPU-minutes."]}}